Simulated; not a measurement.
{"formula": "CaNi(SO4)2", "space_group": "C2/m", "property": "refractive index and optical absorption", "method": {"name": "r²SCAN+U by independent particles, moved to HSE06's gap, without excitons, local fields, phonons or spin–orbit coupling", "program": "dft", "known_error": "We have no test on magnets, and in our tests on 54 other crystals with direct gaps over 1.2 eV, it missed the refractive index measured below the gap by 3% on average."}, "notes": ["In a magnet one shift for all transitions is crude, and those within an ion's own shell, which colour many such crystals, are missing.", "The onsets share the error of HSE06's gap. In our tests on 44 magnetic insulators of 3d metals, HSE06 missed the measured gap, mostly an edge of absorption, by 0.7 eV on average, and was usually too wide.", "The remaining notes are on the crystal's structure and ground state.", "In our tests on oxides of divalent Mn or Ni, the gap in r²SCAN with a U was mostly too narrow, by up to 1.8 eV.", "r²SCAN+U can choose the wrong magnetic order, or give one to a crystal that really has none."], "values": {"refractive_index_at_long_wavelengths": 1.65, "electronic_permittivity": 2.72, "refractive_index_at_589_nm": 1.66, "refractive_index_at_589_nm_by_polarisation": {"at 4° from a": 1.65, "along b": 1.66, "nearly perpendicular to the ab plane": 1.68}, "birefringence_at_long_wavelengths": 0.028, "birefringence_at_589_nm": 0.029, "abbe_number": 70, "onset_of_direct_absorption_at_1_per_μm_eV": 5.73, "onset_above_band_gap_eV": 0.1, "onset_of_direct_absorption_at_10_per_μm_eV": 6.39, "direct_absorption_at_589_nm_per_μm": 0, "efficiency_of_an_ideal_solar_cell_0.5_μm_thick_by_direct_absorption_percent": 0.0}, "structure": {"cell": {"a": 7.978, "b": 5.217, "c": 6.996, "beta": 92.4}, "sites": [["Ca", "2a", 0, 0, 0], ["Ni", "2c", 0, 0, 0.5], ["S", "4i", 0.3636, 0, 0.7251], ["O", "4i", 0.248, 0, 0.5589], ["O", "4i", 0.2827, 0, 0.91], ["O", "8j", 0.0272, 0.2667, 0.2799]], "relaxed_in": "r²SCAN+U (U = 2.4 eV on Ni)", "starting_structure": "a calculated one from the Alexandria database"}, "ground_state": {"method": "r²SCAN+U", "program": "dft", "energy_above_hull_meV_per_atom": 15, "magnetic_order": "antiferromagnetic"}, "notes_on_the_results": {"notes": ["Every transition is moved up by 1.30 eV, which makes the least direct gap 5.66 eV, as in HSE06. The band gap in HSE06 is 5.63 eV, and without phonons nothing is absorbed between the two.", "The transition across r²SCAN+U's least direct gap is forbidden or nearly so: its Kane energy 2|p|²/m is under 0.01 eV. No transition at that point up to 3.0 eV higher has a mean Kane energy of 1 eV.", "Some polarisation reaches 1 per μm at 5.69 eV, and at 6.06 eV all of them do, a spread of 0.37 eV. The first polarisation lies nearly perpendicular to the ac plane and the last at 42° from a, 80° apart.", "Up to 13 eV, the mean ε₂, smoothed, has peaks of 0.77 at 6.6 eV, 0.54 at 8.3 eV and 4.1 at 12.0 eV."]}, "run_times": {"this_property": ["HSE06 single point with band energies (24 atoms, 24 k-points, bands at 5 k-points, spin-polarised): 52 s on 16 vCPUs (AMD EPYC).", "r²SCAN+U single point with independent-particle optics, 2 runs (24 atoms, 144 k-points, spin-polarised): 52 s (1 k-point for the optics, 60 empty bands) and 23 min (86 empty bands) on 16 vCPUs (AMD EPYC).", "Together these used 6.7 vCPU-hours."]}}